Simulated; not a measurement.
{"step": "SiClCH3* → SiCH3* + Cl*", "face": "Co(0001)", "about": "Part of a network of reactions for the thermal atomic layer deposition of Co on itself. The slab was cut from the crystal at rev-vdW-DF2's lattice (a = 2.478, c = 4.003 Å), and is 6.0 Å thick, with its lowest 50% of atoms held. It's a magnet in rev-vdW-DF2, with up to 1.7 μB on an atom, and the learned potentials that proposed its structures take no spin. In rev-vdW-DF2's tests of this slab with Cl, CO and an adatom, a finer k-mesh than the energies' moved an energy of adsorption by up to 0.02 eV (1.2%), a wider cell (where the site was the same) by 0.01 eV (0.7%), and more held layers by 0.02 eV (0.9%), where the percentages are of those energies' mean size. r²SCAN+rVV10 makes the clean slab a stronger magnet than rev-vdW-DF2 does (1.80 μB an atom against 1.67), and can stand apart on it: counted from CH₄ and H₂, it puts a C atom 0.67 eV higher, against at most 0.13 on the pure metals without spin.", "method": "Plane-wave PAW DFT in our DFT code. rev-vdW-DF2 made the structures and vibrations, from starts that learned potentials proposed, and r²SCAN+rVV10, optB88-vdW and RPBE are single points on those structures. optB88-vdW is close kin to rev-vdW-DF2, so their agreement shows little, and RPBE has no dispersion, so it binds large fragments too weakly. A star marks what is adsorbed. Each fragment is alone in its cell on a clean face, where a film that grows is crowded and rough. Energies are electronic, with no zero-point energy unless they say so. The slab is Co64, with its lowest 32 atoms held, in a cell of 0.85 nm² by 22.5 Å, with a dipole correction. Its k-mesh is 2×2 shifted for structures and 3×3 shifted for energies, which are extrapolated from a Gaussian smearing of 0.2 eV. Each energy had a search for lower electronic states. rev-vdW-DF2's also tested for a magnet, and the other methods have spin only where it found one. Wavenumbers are with the slab held still, so by the reduced mass the stretch of a bond to one of its atoms is too low, by up to about half where that atom is much the lighter. Reactants and products are each at their lowest found, and apart, from runs that aren't among those timed here. Atoms count as bonded within 1.22 times the sum of their covalent radii plus 0.1 Å, and hollows of different stacking aren't told apart.", "search": "The learned potential PET-MAD began 18 scans and 40 guesses with the bonds half made, and refined the lowest. DFT tried 1 of the lowest paths, and a lower one may exist. Moves between sites and conformers are taken to be faster than the step. One calculator jumped between all these structures, which is the likely cause of any warning on its trajectory's energy.", "known_errors": ["Against 15 barriers of small molecules on Ru, Rh, Ir and NiAl, derived from measurements (three are those of functionals that match molecular beams, one of them RPBE), the mean absolute error was 0.41 eV (46% of the mean size) in rev-vdW-DF2, 0.50 (55%) in r²SCAN+rVV10, 0.35 (39%) in optB88-vdW and 0.16 (18%) in RPBE. On average rev-vdW-DF2 put the 7 from the gas 0.56 eV (77%) too low, the 5 splittings on the surface 0.29 eV (31%) too low and the 3 recombinations 0.28 eV (22%) too high. In rev-vdW-DF2, 29 differences between them of over 0.2 eV (0.87 on average) were 58% off, and 86% had the right sign. So rev-vdW-DF2 missed our pass mark (0.2 eV and 25%, with differences under 50% off and 85% right in sign). RPBE met it. Trends between faces are barely tested. No measured case had a halogen, a precursor or a large ligand, or was on Mo or a silicide.", "A random 162 steps were searched again on PET-MAD alone, about three times as hard and from another seed. In rev-vdW-DF2 its top was over 0.1 eV lower (about 14% of a typical barrier) in 24, and that much higher in 11. Only 10 of the lower ones were converged saddles that lead to the products, and those were at most 0.5 eV lower.", "As a test of the program alone, VASP made r²SCAN+rVV10 single points on the same structures for 1099 steps of smaller fragments without spin. Its barriers differed from our DFT code's by a mean 0.004 eV (0.6% of their mean size), and by at most 0.03."], "outcome": "The top is a saddle that was converged on DFT's forces, with a negative curvature along its mode. DFT relaxations from its two sides gave the structures before and after it. Those could stop at 0.05 eV/Å, so either may be a shelf and no true minimum.", "top_above_the_reactants_eV": {"rev-vdW-DF2": 0.05, "r²SCAN+rVV10": 0.08, "optB88-vdW": 0.07, "RPBE": 0.12, "range": "0.07 eV, of values near zero (0.03 eV without RPBE)"}, "reaction_energy_eV": {"rev-vdW-DF2": -0.55, "r²SCAN+rVV10": -0.54, "optB88-vdW": -0.5, "RPBE": -0.42, "range": "0.13 eV, 26% of their mean size (0.05 eV without RPBE)", "signs": "agree"}, "rates": {"about": "By transition-state theory, at kT/h over the highest in free energy of the top and the two sides, with no tunnelling, diffusion or count of equivalent paths. Where two fragments meet, a constant is per site, and is to be multiplied by both coverages. The adsorbate's atoms vibrate harmonically on a rigid slab, with imaginary modes and those under 50 cm⁻¹ raised to that, which understates the entropy of what is loosely bound.", "°C": [200, 300, 400], "forward": {"rev-vdW-DF2_zero_point_change_to_the_top_eV": -0.01, "rev-vdW-DF2_prefactor_over_the_top_at_300_°C_per_s": "1.8e+12", "log10_rate_constant_per_s": {"rev-vdW-DF2": [11.8, 11.9, 12.0], "r²SCAN+rVV10": [11.5, 11.6, 11.7], "optB88-vdW": [11.6, 11.7, 11.8], "RPBE": [11.1, 11.3, 11.5], "range": [0.7, 0.6, 0.5], "range_without_RPBE": [0.3, 0.3, 0.3]}}, "backward": {"rev-vdW-DF2_zero_point_change_to_the_top_eV": 0.0, "rev-vdW-DF2_prefactor_over_the_top_at_300_°C_per_s": "2.6e+12", "log10_rate_constant_per_s": {"rev-vdW-DF2": [6.1, 7.2, 8.0], "r²SCAN+rVV10": [5.8, 7.0, 7.8], "optB88-vdW": [6.4, 7.5, 8.2], "RPBE": [6.7, 7.7, 8.4], "range": [0.9, 0.7, 0.6], "range_without_RPBE": [0.6, 0.5, 0.4]}}}, "in_rev-vdW-DF2": {"apart": {"SiClCH3*": "Si to 3 Co; Cl to 1 Co", "SiCH3*": "Si to 3 Co", "Cl*": "Cl to 3 Co"}, "along_the_path": {"before": {"eV_against_the_top_on_the_structures_mesh": -0.04, "parting_Si5–Cl6_Å": 2.23, "bonded": "Si to 3 Co; Cl to 1 Co"}, "top": {"eV_against_the_top_on_the_structures_mesh": 0.0, "parting_Si5–Cl6_Å": 2.45, "bonded": "Si to 3 Co; Cl to 1 Co"}, "after": {"eV_against_the_top_on_the_structures_mesh": -0.5, "parting_Si5–Cl6_Å": 3.5, "bonded": "Si to 4 Co; Cl to 3 Co"}}, "at_the_top": {"bonds_to_the_slab_Å": {"Si5–Co(s)": [2.22, 2.22, 2.45], "Cl6–Co(s)": [2.35]}, "own_bonds_Å": {"C1–H2": 1.1, "C1–H3": 1.1, "C1–H4": 1.1, "C1–Si5": 1.87, "Si5–Cl6": 2.45}, "bader_charge_e": 0.07, "bader_charges_e": {"C1": -0.72, "H2": 0.04, "H3": 0.04, "H4": 0.04, "Si5": 1.27, "Cl6": -0.59}, "work_function_eV": {"clean": 5.21, "with_it": 4.7}, "d_band_centre_of_the_bonded_atoms_when_clean_eV": -1.39, "moment_of_the_cell_μB": {"clean": 106.89, "with_it": 105.35}, "largest_move_of_a_slab_atom_Å": 0.07, "wavenumbers_cm-1": "74i 27 92 120 149 166 199 221 292 702 720 762 1213 1387 1389 2942 3031 3031", "structure_Å": "C1 0.00 0.00 3.53; H2 0.77 0.59 4.05; H3 -0.13 -0.96 4.05; H4 -0.95 0.55 3.54; Si5 0.49 -0.28 1.74; Cl6 2.54 -1.47 2.33; Co(s) -0.52 -1.21 0.00; Co(s) 2.03 -1.17 0.06; Co(s) 0.79 1.05 0.00"}}, "run_times": ["a search for a fragment's poses with the learned potential PET-MAD (70 atoms): 638 s on 16 vCPUs (Intel Xeon).", "a search for a step's saddles with the learned potential PET-MAD (70 atoms): 845 s on 16 vCPUs (Intel Xeon).", "rev-vdW-DF2 search for a saddle and its ends in our DFT code, with the learned potential PET-MAD choosing the steps (70 atoms): 2,081 s on 16 vCPUs (AMD EPYC).", "rev-vdW-DF2 relaxation of a slab in our DFT code (64 atoms): 82 s on 16 vCPUs (Intel Xeon).", "rev-vdW-DF2 single point on a slab in our DFT code, with a search for lower electronic states, 3 runs (64 to 70 atoms): 138 to 294 s each on 16 vCPUs (AMD EPYC, Intel Xeon).", "r²SCAN+rVV10 single point on a slab in our DFT code, with a search for lower electronic states, 2 runs (64 to 70 atoms): 241 to 366 s each on 16 vCPUs (AMD EPYC).", "optB88-vdW single point on a slab in our DFT code, with a search for lower electronic states, 2 runs (64 to 70 atoms): 220 to 277 s each on 16 vCPUs (AMD EPYC, Intel Xeon).", "RPBE single point on a slab in our DFT code, with a search for lower electronic states, 2 runs (64 to 70 atoms): 124 to 290 s each on 16 vCPUs (AMD EPYC, Intel Xeon).", "rev-vdW-DF2 force constants of an adsorbate by finite differences in our DFT code (70 atoms): 1,391 s on 16 vCPUs (Intel Xeon)."]}